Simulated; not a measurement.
{"formula": "Na2Pu2O7", "space_group": "C2/m", "property": "orbital make-up of the electronic states", "method": {"name": "r²SCAN+U (U = 1 eV on Pu), with Löwdin's projections of the states", "program": "dft", "known_error": "We haven't tested it with a U on an f shell, and without a U another choice of orbitals often changes a share by 10 to 60% of itself, and typically moves a centre by 0.1 eV, or by 0.3 for an early metal's d and 0.7 for a metal's p."}, "notes": ["The DFT code projects the states on free atoms' orbitals, made orthogonal by Löwdin's method, and our own script averages over energy, so counts and shares are approximate.", "A shell's centre is the mean energy of the middle 80% of its filled states, over all its element's atoms, and its marks are the means around their 10% and 90% points. Its count includes its share of the bonds, so a formally empty shell has one too.", "What a shell has below the lowest energy that is counted, as in the 2s bands of N, O and F, is left out, so its count can be short.", "Energies are from the valence-band top, and states are counted down to −12 eV. A shell may have gaps between its marks, so its centre is a mean and needn't be a level. Weight in a distant band can pull a mark far out, and the centre too.", "The U lowers the filled states of the shell that it acts on and raises the empty ones, so these figures depend on its size.", "In reality the 5f states of Pu are much changed by spin–orbit coupling and by correlation, which are left out, so their figures are only a rough guide.", "The shares of the highest filled and the lowest empty state are means over any states that are degenerate with them. Those within 0.3 eV can differ, since a flatter band nearby can outweigh that state.", "The rest of the states lies in shells that aren't named, such as most elements' outer s, or in no orbital, as between the atoms. Most metals' empty p shells aren't projected on, so their neighbours' counts and shares take in part of that weight.", "The d shell of Pu is wide enough to take in part of the neighbours' states, so its weight in the filled states can be too high.", "The remaining notes are on the crystal's structure and ground state.", "With spin–orbit coupling a gap in r²SCAN+U is usually too narrow, so it needn't be nearer the real one than the gap without.", "r²SCAN+U can choose the wrong magnetic order, or give one to a crystal that really has none."], "caution": "The crystal's structure or ground state is in some doubt; see the notes after the results.", "structure": {"cell": {"a": 12.532, "b": 8.043, "c": 6.671, "beta": 110.96}, "sites": [["Na", "2a", 0, 0, 0], ["Na", "2b", 0, 0.5, 0], ["Na", "4h", 0, 0.248, 0.5], ["Pu", "4e", 0.25, 0.25, 0], ["Pu", "4i", 0.2572, 0, 0.5444], ["O", "4i", 0.1013, 0, 0.4377], ["O", "4i", 0.2846, 0, 0.9268], ["O", "4i", 0.4142, 0, 0.6354], ["O", "8j", 0.0957, 0.213, 0.9008], ["O", "8j", 0.2397, 0.285, 0.6936]], "relaxed_in": "r²SCAN+U (U = 1 eV on Pu)", "starting_structure": "a guess, made by putting other elements into another crystal's structure, and relaxing or resizing it with learned potentials"}, "values": {"filled_shells": {"Pu 6d": {"electrons_per_atom": 1.5, "centre_eV": -3.82, "lower_mark_eV": -4.7, "upper_mark_eV": -2.6}, "Pu 5f": {"electrons_per_atom": 4.8, "centre_eV": -1.76, "lower_mark_eV": -3.6, "upper_mark_eV": -0.1}, "O 2p": {"electrons_per_atom": 4.5, "centre_eV": -2.86, "lower_mark_eV": -4.4, "upper_mark_eV": -1.1}}, "shares_within_0.3_eV_of_the_valence_band_top_percent": {"Pu 5f": 87, "O 2p": 11, "the rest": 1}, "shares_within_0.3_eV_of_the_conduction_band_bottom_percent": {"Pu 5f": 77, "O 2p": 19, "Pu 6d": 1, "the rest": 3}, "shares_of_the_highest_filled_state_percent": {"Pu 5f": 83, "O 2p": 15, "Pu 6d": 1, "the rest": 1}, "shares_of_the_lowest_empty_state_percent": {"Pu 5f": 80, "O 2p": 15, "the rest": 6}}, "ground_state": {"method": "r²SCAN+U", "program": "dft", "energy_above_hull_meV_per_atom": 0, "magnetic_order": "antiferromagnetic"}, "notes_on_the_results": {"notes": ["The remaining notes are on the crystal's structure and ground state.", "The ground state's moments on plutonium are the spins alone, without the orbital moments that spin–orbit coupling brings. The real moments on plutonium, and their order, may be quite different, or they may vanish.", "The electrons with a U may settle in several states, and this is the lowest that a search found in this cell.", "The ground state's band edges weren't searched for again with spin–orbit coupling, so its gap with that may be too wide."]}, "run_times": {"this_property": ["r²SCAN+U single point with density of states (44 atoms, 4×4×4 k-mesh, 9×9×9 k-mesh for the density of states, spin-polarised): 14 min on 16 vCPUs (Intel Xeon)."]}}